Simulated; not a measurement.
{"formula": "MgCd4S5", "space_group": "I-4", "property": "point defect", "of": {"defect": "F on S's site", "site": ["S", "8g", 0.0966, 0.8053, 0.7585]}, "method": {"name": "r²SCAN+rVV10 supercell at one k-point, searched from several starting structures in PBEsol, corrected for its size, and set against HSE06's band edges", "program": "VASP 6.6.1, with our DFT code for the band edges and the permittivity, and pydefect 0.10.1 for the correction"}, "notes": ["F₂ is taken as no richer than at 1000 K and 1 bar, and all else is at 0 K.", "The remaining notes are on the crystal's structure and ground state.", "The gap in r²SCAN+rVV10 is typically 20 to 30% too narrow, by our tests."], "caution": "Some of these results are doubtful; see the notes after them.", "structure": {"cell": {"a": 9.181, "c": 5.81}, "sites": [["Mg", "2a", 0, 0, 0], ["Cd", "8g", 0.1005, 0.2981, 0.5008], ["S", "2c", 0, 0.5, 0.25], ["S", "8g", 0.0966, 0.8053, 0.7585]], "relaxed_in": "r²SCAN+rVV10", "starting_structure": "a calculated one, made by putting other elements into a structure from the Materials Project or the Crystallography Open Database and relaxing it with the learned potential PET-OMat"}, "values": {"host_band_gap_eV": 2.58, "stable_charges": [1, -1], "further_charges_may_be_stable": true, "transition_levels": [{"charges": "+1/-1", "above_valence_band_eV": 2.16, "below_conduction_band_eV": 0.43}], "formation_energy_with_fermi_level_at_valence_band_top_eV": {"+1": 0.02, "-1": 4.33}, "formation_energy_with_fermi_level_in_mid_gap_eV": 1.31, "growth_for_these_energies": {"favours_the_defect": "most", "chemical_potentials_from_elements_at_0_K_eV": {"F": -4.89, "S": -1.57}, "in_equilibrium_with": ["the phases into which the crystal would decompose, in its place", "elemental Cd", "solid CdS from the Materials Project", "solid MgS from the Materials Project", "solid MgF₂ from the Materials Project"]}}, "ground_state": {"method": "r²SCAN+rVV10", "program": "our DFT code", "energy_above_hull_meV_per_atom": 14, "magnetic_order": "none"}, "notes_on_the_results": {"notes": ["Charges from +1 to −1 were calculated, in a supercell of 50 atoms whose images lie 10.9 Å apart. There, at one mean-value k-point, away from Γ, VASP relaxed 14 defect structures with PBEsol, and then, with r²SCAN+rVV10, the best at each charge that the defect held. A relaxation stops, often at its first step in the second functional, once it is predicted to gain under 4 meV more in the first or 8 meV in the second, and that gain is counted. One that runs out of steps may have up to 50 meV left. The size correction (after Kumagai and Oba) uses a static permittivity of 8.2. Of two sites it is on the one that is lowest at a charge of +1, by 0.40 eV in PBEsol. Its other charges were started only there, and on another site its levels may differ.", "Aligned by the mean electrostatic potential, HSE06's valence-band top lies 0.38 eV below r²SCAN+rVV10's, and its conduction-band bottom 0.23 eV above r²SCAN+rVV10's, whose gap is 1.97 eV with the supercell's settings. Unless it is said below, a deep level stays put while those edges move, so its depth changes by that edge's shift.", "The level (+1/−1) takes more than one electron at once, but there the charge 0 lies 0.05 eV higher with its electron self-trapped (and its self-interaction taken out), so near that a negative U isn't shown.", "At a charge of +1, it has 1 Mg at 1.92 Å and 2 Cd at 2.48 to 2.54 Å, where S had 1 Mg at 2.44 Å and 3 Cd at 2.54 Å (of which 1 Cd is now 3.30 Å away), and lies 0.4 Å off the site. At a charge of −1, it has 1 Mg at 1.84 Å and 2 Cd at 2.44 to 2.48 Å, where S had 1 Mg at 2.44 Å and 3 Cd at 2.54 Å (of which 1 Cd is now 3.05 Å away), and lies 1.1 Å off the site.", "These energies put the crystal 14 meV per atom above its competing phases of other formulas, which is within the functional's error, so it is taken as level with them, which narrows the chemical potentials' range or fixes them.", "The following capture's numbers are only for information, and aren't settled, since one of its two states is never stable. At a charge of 0 the defect can capture a hole from the valence-band top, which frees 2.20 eV. The atoms then move, by 9.6 amu^½ Å in mass-weighted distance, and give 0.87 eV to phonons, so the emission peaks at 1.34 eV. Of that relaxation, 0.15 eV is the correction for the cell's size, mostly for the ions' polarisation beyond it. The motion and its forces are only those within the cell. By the forces that set off that motion, the phonons' mean energy is 18 meV, and so the Huang–Rhys factor is 47. That makes the band 0.30 eV wide at half its height in the cold, and 0.51 eV at 300 K. The two states' parabolas cross 0.51 eV up, which is the classical barrier to capture without light. Any error in HSE06's gap passes into these energies. This capture is at the level (+1/0), 2.20 eV above the valence-band top and 0.38 eV below the conduction-band bottom. That isn't among the levels above, since the state at a charge of 0 misses being stable by 0.05 eV where it comes nearest. In that state the electron traps itself. 22% of its orbital is on one Cd, with 17% in all on two more Cd, 8% on one S and 8% on one F nearby. The first Cd's 3 bonds to S, of 2.50 Å, lengthen by between 0.06 and 0.11 Å. The Cd moves 0.36 Å relative to those neighbours. Of the atoms that hold it, two Cd close from 4.46 to 3.52 Å.", "With the Fermi level at the valence-band top, the formation energy is 2.22 eV at a charge of 0. By these runs that charge is never stable.", "Only the nearest neighbours are listed, so longer bonds may be left out. HSE06 often makes so wide a gap too narrow, by a few tenths of an eV or, in the widest, by over 2 eV, so levels may lie further from one edge or both than is given, and one just inside the true gap may be missed. The edges' error also passes into the formation energies of charged states, and of those with a shallow or localised carrier."], "on_the_method": {"known_error": "Twenty donors' levels were 0.15 eV from measured ones on average, but the seven deeper than 0.1 eV were 0.4 off and the worst 1.4; formation energies were 0.5 eV off for Schottky and Frenkel pairs, nearly all in halides, and a like calculation of neutral oxygen vacancies was 0.8 eV off."}}, "run_times": {"this_property": ["Our DFT code, r²SCAN single point, 2 runs (10 atoms): 8 s (45 k-points) and 16 s (160 k-points) on 4 vCPUs (AMD EPYC).", "Our DFT code, r²SCAN single point with band energies, 2 runs (10 atoms, 45 k-points): 8 s (bands at 3 k-points) and 15 s (bands at 42 k-points) on 4 vCPUs (AMD EPYC).", "Our DFT code, HSE06 single point (10 atoms, 45 k-points): 36 s on 16 vCPUs (AMD EPYC).", "Our DFT code, r²SCAN single point with band energies (10 atoms, 5×5×5 k-mesh, bands at 4 k-points): 12 s on 4 vCPUs (AMD EPYC).", "Our DFT code, r²SCAN DFPT Γ-point phonons, permittivity and Born charges with their ground state (10 atoms, 81 k-points, further k-points of its own for the field's response): 50 s on 16 vCPUs (AMD EPYC).", "pydefect, finite-size charge corrections, 15 runs: 2 to 5 s each on 4 vCPUs (AMD EPYC), summing to 38 s.", "Its runs, timed or not, include those on the perfect crystal, and any on an element, but not those behind its hull of competing phases."]}}